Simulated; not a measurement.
{"material": "amorphous Ti₇₄Ba₂₆ oxide", "nominal_atomic_percent": {"Ba": 9.49, "O": 63.5, "Ti": 27.01}, "how_its_cells_were_made": "The learned potential PET-MAD-S 1.6 cooled 6 melts of about 100 atoms (starting temperature 3400 to 3900 K) at 74 to 87 K/ps, with its pressure corrected to DFT's, to 45% of their starting temperature, and then to 300 K in a few ps. VASP, in r²SCAN+rVV10 without spin, then relaxed each glass's atoms and volume at 0 K. Springs kept the hot anions from pairing. So fast a quench leaves more disorder than a real glass has, and the composition may really crystallise or unmix.", "cell": "Number 4 of 6. One cell's values scatter about the glass's.", "atoms_in_the_cell": {"Ba": 10, "O": 64, "Ti": 27}, "structure": {"method": "A learned potential's quench, last relaxed in r²SCAN+rVV10 by our DFT code.", "cubic_cell_side_angstrom": 11.089, "positions_angstrom": {"Ba": [[10.53, 0.86, 8.91], [6.49, 7.69, 8.66], [10.2, 7.45, 3.15], [4.14, 11.04, 1.83], [5.66, 7.48, 4.36], [5.03, 3.9, 10.7], [8.75, 3.83, 9.37], [10.62, 0.21, 2.5], [3.93, 10.02, 6.65], [11.07, 9.6, 6.1]], "O": [[0.8, 9.34, 3.63], [2.36, 4.93, 9.85], [1.6, 2.45, 9.31], [5.32, 7.99, 1.62], [7.89, 1.58, 8.12], [3.33, 3.74, 7.37], [9.03, 10.08, 7.62], [8.79, 4.91, 1.4], [9.19, 9.69, 4.39], [7.76, 8.2, 10.76], [7.17, 5.55, 10.36], [5.47, 3.44, 5.46], [10.4, 6.03, 5.91], [4.62, 5.8, 8.46], [0.24, 2.33, 4.57], [0.0, 5.22, 9.1], [6.14, 3.55, 7.9], [1.42, 4.7, 4.71], [7.7, 7.04, 2.03], [3.12, 1.67, 5.27], [3.78, 9.59, 4.11], [9.92, 4.62, 3.66], [2.04, 0.95, 2.92], [8.9, 6.3, 7.93], [3.47, 5.54, 1.27], [6.44, 10.37, 8.75], [11.01, 4.02, 0.1], [4.08, 5.9, 5.75], [5.7, 1.15, 6.6], [2.69, 8.65, 1.72], [3.46, 1.11, 7.92], [5.07, 1.19, 10.08], [9.08, 9.33, 1.51], [5.92, 5.23, 2.95], [8.56, 3.85, 6.31], [1.77, 7.31, 10.49], [2.93, 8.29, 8.33], [7.99, 0.95, 5.63], [0.04, 9.63, 10.41], [8.08, 6.31, 4.49], [5.61, 2.31, 2.25], [4.37, 7.36, 10.35], [2.69, 6.63, 3.56], [0.27, 3.57, 7.07], [1.77, 5.92, 7.41], [3.09, 2.11, 0.27], [6.73, 9.7, 5.93], [0.17, 8.05, 8.21], [1.33, 10.48, 8.06], [0.37, 1.26, 0.27], [1.23, 3.38, 2.19], [3.49, 3.7, 3.35], [7.86, 0.63, 2.88], [10.05, 6.9, 10.99], [0.74, 5.82, 1.7], [6.69, 9.51, 3.17], [7.47, 3.41, 3.49], [8.67, 10.85, 10.35], [7.36, 2.06, 0.11], [9.48, 2.47, 1.91], [2.84, 10.44, 10.26], [6.6, 6.03, 6.59], [2.07, 7.99, 5.56], [6.37, 10.38, 0.56]], "Ti": [[3.27, 1.02, 9.76], [3.07, 6.68, 9.15], [10.83, 6.43, 7.75], [1.68, 4.04, 8.28], [7.51, 10.83, 7.29], [1.32, 2.65, 0.19], [8.45, 5.65, 6.25], [3.75, 7.4, 0.95], [0.55, 5.93, 10.87], [7.85, 5.17, 3.07], [5.2, 4.9, 7.01], [7.13, 2.38, 6.61], [1.55, 9.28, 9.31], [10.92, 3.96, 5.3], [6.99, 8.88, 1.52], [7.56, 2.1, 2.01], [2.33, 5.09, 2.58], [10.43, 3.94, 1.98], [4.13, 2.2, 6.62], [2.4, 8.6, 3.62], [2.02, 2.35, 3.86], [9.39, 9.29, 10.84], [7.69, 10.53, 4.44], [8.24, 6.46, 0.33], [2.35, 6.21, 5.6], [5.39, 3.59, 3.56], [6.79, 0.4, 10.28]]}}, "density": {"method": "The volume that VASP's r²SCAN+rVV10 gave after the learned potential's quench.", "known_error": "It was 4% from the measured density (root mean square) in 45 oxide glasses and dense films.", "g_per_cm3": 4.49}, "thermal_conductivity": {"method": "Calculated by the harmonic theory of Allen and Feldman, in r²SCAN+rVV10 without spin, by our plane-wave PAW DFT code. That relaxed the cell's atoms again at its volume, to 0.003 eV/Å, and found its force constants by perturbation theory, at 500 eV and Γ. They were interpolated to 4×4×4 wavevectors, with the long-ranged forces of the Born charges. A mode's diffusivity sums its couplings to the others by the heat flux, and we gave that sum's delta function a Gaussian's standard deviation of 1.1 meV, which is four spacings of the lower half of the modes. The modes have Bose–Einstein statistics, and the structure is frozen at every temperature. Anharmonicity, the long free paths of sound waves, any electrons' heat and a film's interfaces are left out.", "known_error": "It usually reads low, and it failed its check on films. For about 55 bulk oxide glasses at room temperature, it gave a median 0.8 of the measured value, and 0.65 to 1.1 for eight in ten. About a quarter of those were measured as diffusivities, which we multiplied by our own heat capacities. For 19 oxide and nitride films the median was 0.8 too, but that range was 0.5 to 1.6, and it predicted the changes between one laboratory's films no better than assuming none. In–Zn and In–Ga–Zn oxides read 0.45 to 0.75, and no oxide of Hf or Zr could be checked. Other temperatures are nearly unchecked, and the cold values can be much lower still, as Si₃N₄'s was at 100 K.", "cautions": ["Some of these results are doubtful; see the notes after them."], "at_300_k_w_per_m_k": 0.811, "along_x_y_and_z_at_300_k_w_per_m_k": [0.852, 0.695, 0.885], "by_temperature_w_per_m_k": {"100 K": 0.4, "150 K": 0.553, "200 K": 0.667, "250 K": 0.75, "300 K": 0.811, "400 K": 0.888, "500 K": 0.932, "600 K": 0.959}, "notes_on_the_results": {"cautions": ["In this cell, some interpolated modes away from Γ are imaginary, and are left out."]}}, "dielectric_response": {"method": "Perturbation theory in r²SCAN+rVV10 by our DFT code, on a shifted 2×2×2 mesh, with the ions' part from the harmonic modes at Γ. One soft mode can dominate that part in a cell.", "known_error": "These weren't themselves checked against measurements. In 356 oxide cells both constants were a median 2% above those of a method in VASP, whose static constant erred by about 25% against measured oxides. That one was 1.6 to 1.8 times too high for five of nine films with much La or Zr, and only 0.4 to 0.6 of the four highest measured constants, those of Nb₂O₅, SrTa₂O₆, LaLuO₃ and a bismuth borate.", "electronic_dielectric_constant": 4.56, "static_dielectric_constant": 28.8, "mean_born_charges_e": {"Ba": 2.92, "O": -2.49, "Ti": 4.82}}, "run_times": ["r²SCAN+rVV10 relaxation, perturbation theory with a field and Allen–Feldman sums in our DFT code (101 atoms): 616 s on 16 vCPUs (AMD EPYC)."]}